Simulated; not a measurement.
{"formula": "C12H20CoN10O6", "space_group": "P-1", "property": "effective masses", "method": {"name": "r²SCAN+rVV10 without spin–orbit coupling or phonons, as the bare bands' conductivity masses, averaged over each edge's carriers at 300 K", "program": "The DFT code and BoltzTraP2 26.3.1"}, "notes": ["A carrier's mass is the harmonic mean over directions.", "The distance to the next band is the least at one k-point, among the states within 0.1 eV of the edge.", "A density-of-states mass is that of one band with both spins which would hold as many carriers.", "The moments are held in their order, which a real crystal may have lost at 300 K. Another order, even of nearly the same energy, can halve or double a heavy mass.", "Values are capped at 50 mₑ. A heavier mass is only rough, and the interpolation's noise can make it far too light.", "Coordinates of k are in the reciprocal axes of the conventional cell.", "The remaining notes are on the crystal's structure and ground state.", "Without a U, the gap in r²SCAN+rVV10 of a compound with moments on an open d shell can be several times too narrow.", "r²SCAN+rVV10 can choose the wrong magnetic order, or give one to a crystal that really has none."], "caution": "Some of these results are doubtful; see the notes after them.", "values": {"electron_mass_mₑ": 17, "electron_masses_by_direction_mₑ": {"at 12° from [01−1]": 6.9, "at 18° from [011]": 34, "at 4° from a": "over 50"}, "electron_density_of_states_mass_mₑ": 8.4, "effective_density_of_conduction_states_at_300_K_per_cm3": 6.1e+20, "conduction_bottom_at": "zone-boundary point k = (0.5, 0, 0)", "distance_to_the_next_conduction_band_of_its_spin_eV": 0.16, "distance_to_the_conduction_bottom_of_the_other_spin_eV": 0.24, "hole_mass_mₑ": "over 50", "hole_masses_by_direction_mₑ": {"along c": "over 50", "at 5° from b": "over 50", "at 4° from the normal to the bc plane": "over 50"}, "hole_density_of_states_mass_mₑ": 15, "effective_density_of_valence_states_at_300_K_per_cm3": 1.5e+21, "valence_top_at": "zone-boundary point k = (0, 0.5, −0.5)", "distance_to_the_next_valence_band_of_its_spin_eV": 0.13, "distance_to_the_valence_top_of_the_other_spin_eV": 0.49}, "structure": {"cell": {"a": 6.975, "b": 7.695, "c": 8.555, "alpha": 92.51, "beta": 89.36, "gamma": 100.13}, "sites": [["Co", "1a", 0, 0, 0], ["C", "2i", 0.134, 0.1115, 0.6752], ["C", "2i", 0.1595, 0.3458, 0.8533], ["C", "2i", 0.1842, 0.2219, 0.5527], ["C", "2i", 0.2109, 0.4658, 0.7382], ["C", "2i", 0.2212, 0.4044, 0.583], ["C", "2i", 0.2666, 0.5288, 0.4589], ["O", "2i", 0.171, 0.1579, 0.1643], ["O", "2i", 0.2134, 0.8384, 0.9725], ["O", "2i", 0.4831, 0.9046, 0.7473], ["N", "2i", 0.1184, 0.1708, 0.8237], ["N", "2i", 0.2421, 0.4906, 0.3052], ["N", "2i", 0.2976, 0.6432, 0.2366], ["N", "2i", 0.3357, 0.7013, 0.4849], ["N", "2i", 0.3537, 0.7682, 0.3442], ["H", "2i", 0.1036, 0.9695, 0.6551], ["H", "2i", 0.1468, 0.3911, 0.9741], ["H", "2i", 0.1773, 0.2823, 0.2017], ["H", "2i", 0.1945, 0.1659, 0.4354], ["H", "2i", 0.2511, 0.7648, 0.0535], ["H", "2i", 0.235, 0.6054, 0.7697], ["H", "2i", 0.3009, 0.1315, 0.1888], ["H", "2i", 0.3231, 0.8707, 0.8996], ["H", "2i", 0.4318, 0.8321, 0.6532], ["H", "2i", 0.4681, 0.9747, 0.2897]], "relaxed_in": "r²SCAN+rVV10", "starting_structure": "a measured one from the Crystallography Open Database"}, "ground_state": {"method": "r²SCAN+rVV10", "program": "dft", "energy_above_hull_meV_per_atom": 195, "magnetic_order": "ferromagnetic", "kind_of_order_is_decided_in_this_method": false}, "notes_on_the_results": {"notes": ["Electrons, whose edge lies at the zone-boundary point k = (0.5, 0, 0): 6.90 mₑ at 12° from [01−1], 33.9 at 18° from [011] and 160 at 4° from a, with a harmonic mean of 16.6. Their density-of-states mass, that of one band with both spins which would hold as many carriers as all their valleys do, is 8.38 mₑ. At the edge's own wavevector, the next band of its spin lies 0.48 eV higher. Among the states within 0.1 eV of the edge, that vertical distance falls to about 0.16 eV. The other spin's edge lies about 0.24 eV higher.", "Holes, whose edge lies at the zone-boundary point k = (0, 0.5, −0.5): 170 mₑ along c, 740 at 5° from b and 5000 at 4° from the normal to the bc plane, with a harmonic mean of 400. Their density-of-states mass, that of one band with both spins which would hold as many carriers as all their valleys do, is 15.0 mₑ. At the edge's own wavevector, the next band of its spin lies 0.14 eV lower. Among the states within 0.1 eV of the edge, that vertical distance falls to about 0.13 eV. The other spin's edge lies about 0.49 eV lower.", "The gap of these bands, 1.69 eV, is well under HSE06's, 3.83, but HSE06 can overstate the gaps of such compounds, so either may be the nearer.", "The remaining notes are on the crystal's structure and ground state.", "Its volume ends 6% smaller than in the measured structure from which it began. The calculation leaves out thermal and zero-point expansion.", "The magnetic order is undecided, since the lowest states are too close to rank with confidence."], "on_the_method": {"known_error": "We have no test on magnets or on crystals of molecules or on bands as narrow as its electrons' and holes', whose masses depend strongly on the functional, and whose real carriers often hop as small polarons."}}, "run_times": {"this_property": ["r²SCAN+rVV10 single point with band energies, 5 runs (49 atoms, 96 k-points, spin-polarised): from 46 s (bands at 1 k-point) to 2.3 min (bands at 320 k-points) on 16 vCPUs (AMD EPYC), summing to 8.0 min.", "BoltzTraP2, band interpolation and Boltzmann transport (49 atoms, 8 bands, 324 irreducible k-points): 4 s on 4 vCPUs (AMD EPYC).", "Together these used 2.1 vCPU-hours."]}}